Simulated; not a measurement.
{"material": "amorphous Ge₃₈S₄₇Te₁₅", "family": "infrared chalcogenide glasses", "design": {"base": "S", "second": "Te", "second_percent": 15, "third": "Ge", "third_percent": 38, "fourth": null, "fourth_percent": 0}, "nominal_atomic_percent": {"Ge": 38.0, "S": 47.0, "Te": 15.0}, "method": "A learned potential (a NEP) cooled 6 melts of about 100 atoms (starting temperature 1200 K) at 0.7 K/ps, under 0.3 GPa, and another, PET-MAD, annealed them. r²SCAN+rVV10 then relaxed each glass's atoms and volume at 0 K. The melts were cooled under a load, which was chosen to bring six trial glasses near their measured densities. So fast a quench leaves more disorder than a real glass has, and the composition may really crystallise or unmix. VASP then calculated the cells in r²SCAN+rVV10 at one k-point, without spin. A cell counts as relaxed if no force is over 0.15 eV/Å. A learned potential proposes how the ions follow a strain or a field, and directions in which it slides are pinned. That can leave one cell's modulus a fifth too high. The moduli are Voigt's averages, an upper bound. Neighbours are counted within 0.4 Å of the sum of their covalent radii but not across four-membered rings, and their means are over the atoms. The mean bond length averages each kind of bond's median. The formation energy is from the elements' crystals and molecules, whose runs had their own cutoff and k-meshes, with no correction. The electrons' responses are plain r²SCAN's. The spectrum is of independent electrons on a finer mesh, with the empty bands raised by HSE06's shift. Tauc's line is fitted where α is 100,000 to 400,000 per cm. The index is at 1550 nm, from that spectrum alone. The index leaves out the defects' absorption, below the Tauc gap or under 0.25 eV in r²SCAN. A nearly gapless cell's index can be a fifth from the others'.", "check_against_measurements": {"summary": "Against measurements on chalcogenide films and glasses, this method's mean error, and its root-mean-square error in a change, were: density 3% low and 4% (32 cases, and 1 with no value); Young's modulus 14% low and 20% (32 cases); index 7% high and 11% (18 cases); dielectric constant κ 4% high and 24% (8 cases, and 2 with no value); Tauc gap 22% low and 29% (27 cases). Over amorphous materials of all sorts, they were 1% high and 2% for 50 bond lengths, and 1% high and 13% for 53 coordination numbers. Between like materials the Tauc gap did no better than predicting no change. There were too few cases to judge dielectric constant κ. No formation energy or thermal conductivity was compared.", "properties": {"density": {"bar": "met", "least_change_taken_as_resolved": "10%"}, "Young's modulus": {"bar": "missed, with an error in a change of 20%, against a bar of 13% and 44% for predicting no change", "least_change_taken_as_resolved": "22%"}, "refractive index": {"bar": "missed, with an error in a change of 11%, against a bar of 3.5% and 22% for predicting no change", "least_change_taken_as_resolved": "13%"}, "mean bond length": {"bar": "missed, with an error in a change of 2.7% among films, against a bar of 2% and 22% for predicting no change", "least_change_taken_as_resolved": "4%"}, "mean coordination number": {"bar": "missed, with an error in a change of 13% (15% among films), against a bar of 10% and 69% for predicting no change", "least_change_taken_as_resolved": "17%"}}, "failed": {"Tauc gap, between like materials": "an error in a change of 29%, against a bar of 9% and 24% for predicting no change"}}, "remarks": ["Tauc's line is fitted to the cells' mean r²SCAN spectrum of independent electrons, raised by that much, where α is 100,000 to 400,000 cm⁻¹."], "density_g_per_cm3": {"mean": 3.67, "standard_error": 0.041, "cells": 6}, "youngs_modulus_gpa": {"mean": 23.34, "standard_error": 2.185, "cells": 5}, "refractive_index": {"mean": 2.753, "standard_error": 0.041, "cells": 4}, "static_dielectric_constant": {"mean": 11.696, "standard_error": 0.68, "cells": 4}, "tauc_gap_ev": {"mean": 1.186, "standard_error": 0.018, "cells": 4}, "mean_coordination": {"mean": 2.733, "standard_error": 0.017, "cells": 6}, "mean_bond_length_angstrom": {"mean": 2.352, "standard_error": 0.004, "cells": 6}, "formation_energy_ev_per_atom": {"mean": -0.18, "standard_error": 0.003, "cells": 6}, "reuss_lower_bound_on_youngs_modulus_gpa": 19.898, "neighbours": {"Ge": {"Ge": {"number": 0.333, "median_distance_angstrom": 2.493}, "S": {"number": 2.579, "median_distance_angstrom": 2.247}, "Te": {"number": 0.82, "median_distance_angstrom": 2.637}}, "S": {"Ge": {"number": 2.085, "median_distance_angstrom": 2.247}}, "Te": {"Ge": {"number": 2.078, "median_distance_angstrom": 2.637}, "Te": {"number": 0.156, "median_distance_angstrom": 2.759}}}, "spectrum": {"note": "Near and below the gap it includes the defect states that so fast a quench leaves.", "photon_energy_ev": [0.2, 0.7, 1.2, 1.7, 2.2, 2.7, 3.2, 3.7, 4.2], "epsilon_2": [0.0, 0.025, 0.928, 1.708, 2.888, 4.143, 5.217, 5.838, 6.758]}, "notes_on_the_results": {"remarks": ["Cell 3 gave no elastic constants. They came out unstable, which this method's noise can cause.", "HSE06's highest filled and lowest empty levels at Γ, which may be a defect's, lie 0.86, 1.18, 0.87, 1.15 eV apart in the cells. It puts the six levels on each side of the gap 0.46 eV further apart, on average, than r²SCAN does.", "The cells' own indices are 2.856, 2.759, 2.736, 2.658, and those cells' mean density is 3.680 g/cm³."]}, "run_times": ["melt and quench on a learned NEP in LAMMPS, and an anneal on PET-MAD-S 1.6, 6 runs (100 atoms): 1,312 to 3,011 s each on 4 vCPUs (AMD EPYC).", "r²SCAN+rVV10 relaxation in VASP, 6 runs (100 atoms): 538 to 2,354 s each on 16 vCPUs (AMD EPYC, Intel Xeon).", "r²SCAN response to a field in VASP, 4 runs (100 atoms): 1,046 to 4,602 s each on 16 vCPUs (AMD EPYC, Intel Xeon).", "r²SCAN+rVV10 force constants in VASP, 4 runs (100 atoms): 538 to 747 s each on 16 vCPUs (AMD EPYC, Intel Xeon).", "r²SCAN+rVV10 elastic constants in VASP, 5 runs (100 atoms): 766 to 1,937 s each on 16 vCPUs (AMD EPYC).", "HSE06 levels in VASP, 4 runs (100 atoms): 136 to 214 s each on 16 vCPUs (AMD EPYC, Intel Xeon).", "r²SCAN optical spectrum in VASP, 4 runs (100 atoms): 323 to 798 s each on 16 vCPUs (AMD EPYC, Intel Xeon).", "r²SCAN+rVV10 elastic constants in VASP, with no result: 985 s on 16 vCPUs (AMD EPYC)."]}